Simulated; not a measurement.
{"formula": "MgInGaSe4", "space_group": "I-4", "property": "orbital make-up of the electronic states", "method": {"name": "r²SCAN+rVV10, with Löwdin's projections of the states", "program": "our DFT code", "known_error": "In our tests on 61 crystals, our DFT code and VASP agreed within 0.05 eV on a centre and 1 point on a share nine times in ten, but another choice of orbitals often changes a share by 10 to 60% of itself, and typically moves a centre by 0.1 eV, or by 0.3 for an early metal's d and 0.7 for a metal's p."}, "notes": ["Our DFT code projects the states on free atoms' orbitals, made orthogonal by Löwdin's method, and our own script averages over energy, so counts and shares are approximate.", "A shell's centre is the mean energy of the middle 80% of its filled states, over all its element's atoms, and its marks are the means around their 10% and 90% points. Its count includes its share of the bonds, so a formally empty shell has one too.", "Energies are from the valence-band top, and states are counted down to −17 eV. A shell may have gaps between its marks, so its centre is a mean and needn't be a level. Weight in a distant band can pull a mark far out, and the centre too.", "The shares of the highest filled and the lowest empty state are means over any states that are degenerate with them. Those within 0.3 eV can differ, since a flatter band nearby can outweigh that state.", "The rest of the states lies in shells that aren't named, such as most elements' outer s, or in no orbital, as between the atoms. At the lowest empty state it is so large that the named shells are a poor description. Most metals' empty p shells aren't projected on, so their neighbours' counts and shares take in part of that weight.", "These states are calculated without spin–orbit coupling, which would split In 5p and Se 4p.", "The remaining notes are on the crystal's structure and ground state.", "The gap in r²SCAN+rVV10 is typically 20 to 30% too narrow, by our tests."], "values": {"filled_shells": {"In 5s": {"electrons_per_atom": 1.0, "centre_eV": -5.58, "lower_mark_eV": -12.2, "upper_mark_eV": -3.5}, "In 5p": {"electrons_per_atom": 1.6, "centre_eV": null, "lower_mark_eV": null, "upper_mark_eV": -1.1}, "Ga 4s": {"electrons_per_atom": 1.0, "centre_eV": -6.75, "lower_mark_eV": -12.7, "upper_mark_eV": -4.5}, "Ga 4p": {"electrons_per_atom": 1.8, "centre_eV": null, "lower_mark_eV": null, "upper_mark_eV": -1.4}, "Se 4p": {"electrons_per_atom": 4.7, "centre_eV": -1.78, "lower_mark_eV": -4.4, "upper_mark_eV": -0.3}}, "shares_within_0.3_eV_of_the_valence_band_top_percent": {"Se 4p": 94, "In 5p": 2, "Ga 4p": 1, "the rest": 3}, "shares_within_0.3_eV_of_the_conduction_band_bottom_percent": {"Se 4p": 30, "In 5s": 26, "Ga 4s": 8, "In 5p": 1, "the rest": 35}, "shares_of_the_highest_filled_state_percent": {"Se 4p": 96, "In 5p": 1, "the rest": 3}, "shares_of_the_lowest_empty_state_percent": {"In 5s": 26, "Se 4p": 26, "Ga 4s": 9, "the rest": 40}}, "structure": {"cell": {"a": 5.873, "c": 10.936}, "sites": [["Mg", "2a", 0, 0, 0], ["In", "2b", 0, 0, 0.5], ["Ga", "2c", 0, 0.5, 0.25], ["Se", "8g", 0.2461, 0.2509, 0.8594]], "relaxed_in": "r²SCAN+rVV10", "starting_structure": "a calculated one from the Alexandria database"}, "ground_state": {"method": "r²SCAN+rVV10", "program": "our DFT code", "energy_above_hull_meV_per_atom": 7, "magnetic_order": "none"}, "notes_on_the_results": {"notes": ["Part of In 5p lies far down, among the s bands, which pull its lower mark down to −12.2 eV, and can pull its centre too, which comes out at −4.67 eV, so neither is given as a value.", "Part of Ga 4p lies far down, among the s bands, which pull its lower mark down to −12.1 eV, and can pull its centre too, which comes out at −5.11 eV, so neither is given as a value."]}, "run_times": {"this_property": ["Our DFT code, r²SCAN+rVV10 single point with density of states (7 atoms, 5×5×5 k-mesh, 11×11×11 k-mesh for the density of states): 24 s on 16 vCPUs (AMD EPYC)."]}}